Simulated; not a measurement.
{"formula": "LiTlSeO4", "space_group": "P6_3", "property": "refractive index and optical absorption", "method": {"name": "r²SCAN by independent particles, moved to HSE06's gap, without excitons, local fields, phonons or spin–orbit coupling", "program": "dft", "known_error": "In our tests on 54 crystals with direct gaps over 1.2 eV, it missed the refractive index measured below the gap by 3% on average, while Abbe numbers were about a quarter too high, and absorption near the edge was often only half the measured."}, "notes": ["If p, d or f levels of Tl form a band edge, spin–orbit coupling mixes them, which can shrink the spread between polarisations.", "The onsets share the error of HSE06's gap. In our tests on 56 compounds of Tl, Pb or Bi, HSE06 without spin–orbit coupling missed the measured gap by 0.5 eV on average, and was usually too wide.", "The remaining notes are on the crystal's structure and ground state.", "The gap in r²SCAN is typically 20 to 30% too narrow, by our tests.", "With spin–orbit coupling a gap in r²SCAN is usually too narrow, so it needn't be nearer the real one than the gap without."], "caution": "Some of these results are doubtful; see the notes after them.", "values": {"refractive_index_at_long_wavelengths": 1.78, "electronic_permittivity": 3.18, "refractive_index_at_589_nm": 1.82, "refractive_index_at_589_nm_by_polarisation": {"across c": 1.81, "along c": 1.82}, "birefringence_at_long_wavelengths": 0.004, "birefringence_at_589_nm": 0.004, "abbe_number": 34, "onset_of_direct_absorption_at_1_per_μm_eV": 5.49, "onset_above_band_gap_eV": 0.1, "onset_of_direct_absorption_at_10_per_μm_eV": 5.57, "direct_absorption_at_589_nm_per_μm": 0, "efficiency_of_an_ideal_solar_cell_0.5_μm_thick_by_direct_absorption_percent": 0.0}, "structure": {"cell": {"a": 5.365, "c": 9.21}, "sites": [["Li", "2b", "1/3", "2/3", 0], ["Tl", "2a", 0, 0, 0.1692], ["Se", "2b", "1/3", "2/3", 0.3888], ["O", "2b", "1/3", "2/3", 0.2104], ["O", "6c", 0.0365, 0.653, 0.4466]], "relaxed_in": "r²SCAN", "starting_structure": "a calculated one from the Open Quantum Materials Database"}, "ground_state": {"method": "r²SCAN", "program": "dft", "energy_above_hull_meV_per_atom": 3, "magnetic_order": "none"}, "notes_on_the_results": {"notes": ["Every transition is moved up by 0.86 eV, which makes the least direct gap 5.49 eV, as in HSE06. The band gap in HSE06 is 5.39 eV, and without phonons nothing is absorbed between the two.", "The transition across r²SCAN's least direct gap, at M, is allowed: its Kane energy 2|p|²/m is 1.86 eV, as a mean over polarisations (2.8 across c and 0.00 along c).", "Some polarisation reaches 1 per μm at 5.49 eV, and at 5.65 eV all of them do, a spread of 0.15 eV. By axis, it is first reached at 5.49 eV across c and 5.65 eV along c.", "Up to 12 eV, the mean ε₂, smoothed by 0.1 eV, has peaks of 3.0 at 6.1 eV, 6.3 at 7.6 eV, 4.0 at 10.4 eV and 4.2 at 11.5 eV.", "Spin–orbit coupling, which is left out, narrows the least direct gap by 0.17 eV, and may move the onsets by as much."]}, "run_times": {"this_property": ["HSE06 single point with band energies (14 atoms, 32 k-points, bands at 2 k-points): 10 s on 16 vCPUs (AMD EPYC).", "r²SCAN single point with independent-particle optics (14 atoms, 81 k-points, 104 bands, k·p interpolation between the k-points): 49 s on 4 vCPUs (Intel Xeon).", "r²SCAN single point with independent-particle optics (14 atoms, 81 k-points, 1 k-point for the optics, 29 empty bands): 15 s on 4 vCPUs (AMD EPYC).", "Together these used 6.9 vCPU-minutes."]}}